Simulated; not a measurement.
{"formula": "Sr3UO6", "space_group": "P2_1/c", "property": "phonon spectrum", "method": {"name": "harmonic phonons by finite displacements in r²SCAN", "program": "The DFT code for the forces and phonopy 4.13 for the interpolation, with our own scripts for the force constants and sums", "known_error": "In our tests of r²SCAN on insulators without moments, the highest optical frequency at Γ, without any longitudinal shift, was typically 1.3% from the measured one (91 crystals) and the entropy at 298 K 1.2% (62), with nine in ten within about 6 and 4%, but one soft polar mode was 30% too low."}, "notes": ["The force constants are from frozen waves at 8 distinct wavevectors, on a superlattice that is at least 12 Å across.", "The LO–TO splitting is from Born charges and ε∞ found by perturbation theory with r²SCAN.", "The sums over the modes are given whether or not the crystal survives to each temperature, and leave out anharmonicity and thermal expansion.", "An instability between the calculated wavevectors could be missed, as could a weak one to a uniform strain.", "The Debye temperature is that of a Debye spectrum with the same mean frequency, and can lie far from the usual one, which rests on the sound waves.", "The dispersion's lines are in the reciprocal axes of the conventional cell, and run from Γ up to the wave that doubles the primitive cell. A point with * is interpolated, which is least sure for the lowest branches, and can make a real mode imaginary. At ζ = 0 the longitudinal modes have their shift for that direction.", "Wavevectors q are in the reciprocal axes of the conventional cell.", "The vibrations are calculated without spin–orbit coupling, which can shift them with such heavy atoms.", "The remaining notes are on the crystal's structure and ground state.", "A real form can lie above another if it is made at high pressure or temperature. DFT can also misrank two forms, as r²SCAN puts rutile above anatase, and hcp Co above bcc.", "Where empty 5f levels set the gap, that in r²SCAN can be far narrower than a hybrid functional's, and we haven't tested it against measurement.", "With spin–orbit coupling a gap in r²SCAN is usually too narrow, so it needn't be nearer the real one than the gap without."], "caution": "Some of these results are doubtful; see the notes after them.", "values": {"has_imaginary_modes": null, "highest_frequency_cm-1": 712, "optical_frequencies_at_gamma_cm-1": [61, 69, 77, 92, 94, 101, 101, 103, 114, 120, 121, 124, 139, 142, 146, 149, 150, 152, 170, 174, 184, 187, 200, 202, 206, 210, 236, 239, 241, 245, 255, 273, 292, 304, 316, 320, 322, 336, 345, 352, 357, 362, 363, 365, 396, 414, 432, 452, 479, 483, 488, 525, 533, 546, 554, 710, 710], "frequencies_at_zone_boundary_cm-1": {"q = (1/2, 0, 0)": [15, 60, 66, 70, 73, 76, 80, 83, 93, 97, 97, 110, 122, 125, 132, 135, 141, 141, 146, 147, 157, 163, 164, 173, 180, 188, 206, 207, 214, 231, 246, 247, 251, 252, 276, 295, 314, 323, 326, 327, 336, 341, 344, 350, 374, 377, 382, 387, 420, 437, 452, 457, 492, 502, 504, 521, 631, 645, 708, 710], "q = (0, 0, 1/2)": [48, 48, 52, 52, 61, 61, 84, 84, 103, 103, 118, 118, 123, 123, 137, 137, 143, 143, 152, 152, 154, 154, 186, 186, 194, 194, 198, 198, 228, 228, 232, 232, 255, 255, 285, 285, 308, 308, 335, 335, 350, 350, 351, 351, 360, 360, 386, 386, 428, 428, 456, 456, 492, 492, 530, 530, 615, 615, 710, 710], "q = (0, 1/2, 1/2)": [48, 48, 61, 61, 74, 74, 82, 82, 98, 98, 106, 106, 129, 129, 138, 138, 142, 142, 156, 156, 156, 156, 172, 172, 182, 182, 208, 208, 219, 219, 236, 236, 268, 268, 284, 284, 320, 320, 326, 326, 341, 341, 348, 348, 369, 369, 382, 382, 425, 425, 455, 455, 489, 489, 525, 525, 636, 636, 708, 708], "q = (1/2, 1/2, 1/2)": [54, 54, 74, 74, 76, 76, 92, 92, 96, 96, 104, 104, 114, 114, 126, 126, 139, 139, 150, 150, 151, 151, 170, 170, 186, 186, 192, 192, 239, 239, 244, 244, 265, 265, 285, 285, 308, 308, 322, 322, 332, 332, 338, 338, 374, 374, 379, 379, 453, 453, 493, 493, 505, 505, 556, 556, 564, 564, 710, 710], "q = (0, 1/2, 0)": [55, 55, 64, 64, 79, 79, 91, 91, 98, 98, 102, 102, 114, 114, 133, 133, 138, 138, 155, 155, 159, 159, 178, 178, 188, 188, 205, 205, 219, 219, 238, 238, 266, 266, 281, 281, 318, 318, 324, 324, 343, 343, 347, 347, 365, 365, 387, 387, 433, 433, 445, 445, 508, 508, 523, 523, 630, 630, 708, 708], "q = (1/2, 0, 1/2)": [57, 57, 64, 64, 73, 73, 82, 82, 98, 98, 101, 101, 122, 122, 129, 129, 140, 140, 144, 144, 167, 167, 175, 175, 179, 179, 207, 207, 228, 228, 237, 237, 258, 258, 280, 280, 321, 321, 325, 325, 335, 335, 350, 350, 377, 377, 381, 381, 431, 431, 456, 456, 503, 503, 512, 512, 634, 634, 709, 709], "q = (1/2, 1/2, 0)": [63, 63, 69, 69, 82, 82, 90, 90, 92, 92, 102, 102, 109, 109, 122, 122, 132, 132, 147, 147, 164, 164, 174, 174, 185, 185, 193, 193, 234, 234, 254, 254, 263, 263, 284, 284, 312, 312, 322, 322, 329, 329, 345, 345, 372, 372, 384, 384, 433, 433, 473, 473, 520, 520, 554, 554, 579, 579, 710, 710]}, "dispersion_cm-1": {"(ζ, 0, 0)": {"ζ = 0": [0, 0, 0, 61, 71, 77, 92, 94, 101, 101, 103, 114, 120, 121, 124, 139, 146, 148, 149, 152, 160, 174, 184, 184, 187, 202, 206, 210, 210, 236, 239, 241, 248, 255, 273, 292, 305, 316, 321, 322, 345, 353, 357, 362, 362, 363, 377, 396, 414, 432, 452, 483, 485, 502, 525, 546, 554, 657, 710, 710], "ζ = 1/4*": [41, 47, 50, 66, 73, 81, 81, 87, 96, 102, 106, 107, 113, 125, 126, 128, 135, 144, 148, 153, 154, 170, 174, 182, 192, 194, 201, 206, 225, 228, 237, 242, 248, 257, 273, 294, 307, 317, 328, 333, 341, 342, 350, 353, 375, 375, 382, 385, 419, 439, 440, 468, 493, 499, 506, 537, 601, 651, 708, 710], "ζ = 1/2": [15, 60, 66, 70, 73, 76, 80, 83, 93, 97, 97, 110, 122, 125, 132, 135, 141, 141, 146, 147, 157, 163, 164, 173, 180, 188, 206, 207, 214, 231, 246, 247, 251, 252, 276, 295, 314, 323, 326, 327, 336, 341, 344, 350, 374, 377, 382, 387, 420, 437, 452, 457, 492, 502, 504, 521, 631, 645, 708, 710]}, "(0, ζ, 0)": {"ζ = 0": [0, 0, 0, 64, 69, 77, 92, 95, 101, 101, 103, 114, 120, 122, 124, 142, 142, 146, 150, 152, 157, 170, 182, 184, 194, 200, 202, 206, 210, 236, 241, 241, 245, 255, 280, 292, 316, 320, 321, 322, 336, 350, 356, 357, 362, 363, 365, 396, 414, 432, 452, 479, 488, 516, 533, 546, 553, 650, 710, 710], "ζ = 1/4*": [32, 38, 64, 67, 74, 77, 88, 93, 96, 97, 102, 107, 113, 119, 128, 138, 139, 145, 153, 155, 159, 166, 169, 186, 188, 194, 205, 208, 211, 231, 240, 246, 252, 257, 282, 288, 315, 320, 323, 325, 338, 347, 349, 352, 359, 372, 372, 393, 419, 433, 442, 473, 497, 509, 515, 543, 591, 646, 709, 709], "ζ = 1/2": [55, 55, 64, 64, 79, 79, 91, 91, 98, 98, 102, 102, 114, 114, 133, 133, 138, 138, 155, 155, 159, 159, 178, 178, 188, 188, 205, 205, 219, 219, 238, 238, 266, 266, 281, 281, 318, 318, 324, 324, 343, 343, 347, 347, 365, 365, 387, 387, 433, 433, 445, 445, 508, 508, 523, 523, 630, 630, 708, 708]}, "(0, 0, ζ)": {"ζ = 0": [0, 0, 0, 61, 77, 82, 92, 94, 101, 101, 103, 120, 121, 124, 124, 139, 144, 146, 149, 152, 170, 174, 175, 184, 187, 202, 206, 206, 210, 237, 239, 241, 246, 255, 273, 292, 305, 316, 322, 331, 345, 349, 353, 357, 362, 363, 368, 396, 414, 432, 452, 483, 487, 525, 528, 546, 554, 634, 710, 710], "ζ = 1/4*": [25, 27, 46, 59, 68, 70, 77, 96, 98, 109, 116, 120, 122, 126, 131, 134, 138, 143, 147, 154, 163, 169, 179, 187, 189, 197, 200, 204, 219, 232, 234, 240, 249, 257, 277, 290, 304, 315, 328, 334, 346, 346, 353, 356, 361, 362, 375, 393, 415, 438, 445, 482, 489, 500, 528, 534, 588, 630, 710, 710], "ζ = 1/2": [48, 48, 52, 52, 61, 61, 84, 84, 103, 103, 118, 118, 123, 123, 137, 137, 143, 143, 152, 152, 154, 154, 186, 186, 194, 194, 198, 198, 228, 228, 232, 232, 255, 255, 285, 285, 308, 308, 335, 335, 350, 350, 351, 351, 360, 360, 386, 386, 428, 428, 456, 456, 492, 492, 530, 530, 615, 615, 710, 710]}}, "density_of_states": {"bin_width_cm-1": 40, "percent_of_modes": [1, 9, 12, 13, 10, 7, 6, 6, 10, 7, 3, 3, 5, 3, 1, 2, 0, 3]}, "mean_frequency_cm-1": 269, "mean_frequency_by_element_cm-1": {"Sr": 137, "U": 168, "O": 352}, "debye_temperature_of_the_mean_frequency_K": 517, "widest_gap_cm-1": 48, "branch_groups": [{"branches": 36, "range_cm-1": [0, 295], "kinetic_energy_percent": {"Sr": 49, "O": 37, "U": 14}}, {"branches": 12, "range_cm-1": [304, 396], "kinetic_energy_percent": {"O": 95}}, {"branches": 10, "range_cm-1": [412, 659], "kinetic_energy_percent": {"O": 94}}, {"branches": 2, "range_cm-1": [707, 712], "kinetic_energy_percent": {"O": 99}}], "zero_point_energy_meV_per_atom": 50.1, "vibrational_free_energy_meV_per_atom": {"50 K": 50, "100 K": 47, "200 K": 33, "298 K": 10, "600 K": -98, "1000 K": -300}, "vibrational_entropy_J_per_K_mol_atoms": {"50 K": 2.6, "100 K": 8.1, "200 K": 18.2, "298 K": 26.1, "600 K": 41.9, "1000 K": 54.3}, "isochoric_heat_capacity_J_per_K_mol_atoms": {"50 K": 5.0, "100 K": 11.1, "200 K": 18.1, "298 K": 21.1, "600 K": 23.8, "1000 K": 24.5}, "isochoric_specific_heat_at_298_K_J_per_g_K": 0.353, "mean_on_site_force_constant_N_per_m": {"Sr": 118, "U": 666, "O": 141}, "rms_displacement_along_one_axis_at_298_K_Å": null, "rms_displacement_along_one_axis_at_0_K_Å": null, "rms_displacement_by_axis_at_298_K_Å": null}, "structure": {"cell": {"a": 6.007, "b": 6.238, "c": 10.477, "beta": 124.59}, "sites": [["Sr", "2a", 0, 0, 0], ["Sr", "4e", 0.2288, 0.0508, 0.744], ["U", "2d", 0.5, 0, 0.5], ["O", "4e", 0.1671, 0.1768, 0.4487], ["O", "4e", 0.2505, 0.7264, 0.4243], ["O", "4e", 0.3935, 0.061, 0.2749]], "relaxed_in": "r²SCAN", "starting_structure": "a measured one from the Crystallography Open Database"}, "ground_state": {"method": "r²SCAN", "program": "dft", "energy_above_hull_meV_per_atom": 6, "magnetic_order": "none"}, "notes_on_the_results": {"notes": ["The optical frequencies at Γ are without the shift of the longitudinal modes, which takes none above the highest.", "The zone's boundary is listed only where a wave doubles the cell. The softest mode there has 55% of its kinetic energy on Sr and 45% on O. O moves furthest.", "A mode at Γ or on the zone's boundary is too soft, beside the calculation's noise, to be sure of its frequency or that it's real, so the displacements are unsettled and may be far off, and the sums at 50 to 200 K are less sure than the rest.", "The remaining notes are on the crystal's structure and ground state.", "The crystal lies 6 meV per atom above another structure of this formula, one built by analogy with a form of Ca₃UO₆, in space group R-3."]}, "run_times": {"this_property": ["r²SCAN single point, 146 runs: from 10 s (20 atoms, 96 k-points) to 53 s (40 atoms, 48 k-points) on 16 vCPUs (AMD EPYC), summing to 84 min.", "r²SCAN DFPT permittivity and Born charges with their ground state (20 atoms, 60 k-points, 96-point k-mesh for the field's response in a reduced basis): 3.2 min on 16 vCPUs (AMD EPYC).", "phonopy, phonon spectrum and thermal properties from given force constants (20 atoms): 5 s on 4 vCPUs (AMD EPYC).", "phonopy, phonon density of states from given force constants (20 atoms): 3 s on 4 vCPUs (AMD EPYC).", "phonopy, phonon dispersion from given force constants (20 atoms): 1 s on 4 vCPUs (AMD EPYC).", "Together these used 23 vCPU-hours."]}}